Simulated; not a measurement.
{"series": "O in place of As at the dislocations of BAs", "what_changes": "the dislocation", "about": "These values are gathered from the members' own records, and the series may have further members that aren't given here. A pair of members is compared in the methods that have both. The methods disagree on it if two put it in opposite orders, each by more than any stated margin, and it's otherwise too close to tell if one is within that margin. Signs are counted likewise. A percentage is null where the mean size is within the margin. Agreement between methods doesn't show that they're right.", "quantities": [{"quantity": "the binding energy at the best place found, with the Fermi level at mid-gap unless a note says otherwise, in eV (positive for attraction)", "methods_and_checks": ["Plane-wave PAW DFT, on periodic arrays of dislocations 1 to 4 nm apart. r²SCAN relaxed the structures, and the other methods are single points. This kind of calculation missed its small check against measurements. In Si, r²SCAN binds neutral O 44% and neutral B 90% more strongly than measured, and neutral Au 53% more weakly, though measurements average over sites. A weaker check of sites, mostly against images of nitride alloys, passed with 9 of 10: in eight cases in GaN, AlN and diamond (four from one experiment) r²SCAN puts the solute on the observed side of the core, as its size alone would, and in GaN it picks the dislocation that gathers more Al, but not the one that gathers more Mg. Binding energies in other hosts, and the charge levels, are unchecked."], "members": [{"member": "90° Shockley partial (As core; double period)", "note": "Its charge is −1 at the core and +1 in the perfect crystal. Its Fermi level is 15% of the way up the gap. Its record lists doubts.", "r²SCAN": 3.25, "HSE06": 2.89, "dielectric-dependent r²SCAN hybrid": 2.96}, {"member": "90° Shockley partial (B core; double period)", "note": "Its charge is +1 at the core and 0 in the perfect crystal. In r²SCAN the clean cell would itself take up charge at that Fermi level, so the neutral line isn't the true reference there. Its record lists other doubts.", "r²SCAN": 1.88, "HSE06": 2.16, "dielectric-dependent r²SCAN hybrid": 2.02}, {"member": "30° Shockley partial (As core)", "note": "Its charge is −1 at the core and 0 in the perfect crystal. In r²SCAN the clean cell would itself take up charge at that Fermi level, so the neutral line isn't the true reference there. Its record lists other doubts.", "r²SCAN": 2.65, "HSE06": 2.72, "dielectric-dependent r²SCAN hybrid": 2.71}, {"member": "30° Shockley partial (B core)", "note": "In r²SCAN the clean cell would itself take up charge at that Fermi level, so the neutral line isn't the true reference there. Its record lists other doubts.", "r²SCAN": 1.51, "HSE06": 1.66, "dielectric-dependent r²SCAN hybrid": 1.62}], "agreement": {"margin": 0.03, "all methods": {"on_each_member's_sign": {"agree": 4, "disagree": 0}, "on_each_pair's_order": {"agree": 6, "disagree": 0}}, "HSE06 against r²SCAN": {"on_each_member's_sign": {"agree": 4, "disagree": 0}, "on_each_pair's_order": {"agree": 6, "disagree": 0}, "mean_difference": 0.035, "mean_absolute_difference_as_percent_of_the_mean_size": 9.3, "mean_absolute_difference_in_changes_between_members_as_percent_of_their_mean_size": 33.4}, "dielectric-dependent r²SCAN hybrid against r²SCAN": {"on_each_member's_sign": {"agree": 4, "disagree": 0}, "on_each_pair's_order": {"agree": 6, "disagree": 0}, "mean_difference": 0.005, "mean_absolute_difference_as_percent_of_the_mean_size": 6.5, "mean_absolute_difference_in_changes_between_members_as_percent_of_their_mean_size": 22.4}}}]}